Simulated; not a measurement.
{"series": "Core levels of the products of the adsorption of compounds of Mo on bare Cu(100)", "what_changes": "the ligands", "about": "These values are gathered from the members' own records, and the series may have further members that aren't given here. A pair of members is compared in the methods that have both. The methods disagree on it if two put it in opposite orders, each by more than any stated margin, and it's otherwise too close to tell if one is within that margin. Signs are counted likewise. A percentage is null where the mean size is within the margin. Agreement between methods doesn't show that they're right.", "quantities": [{"quantity": "Mo 3d5/2 binding energy from the Fermi level, in eV", "methods_and_checks": ["Plane-wave PAW DFT in VASP 6.6.1, as the difference of total energies with and without a core hole, corrected on a surface for the hole's periodic images. Each functional takes the same structure, which r²SCAN+rVV10 in our DFT code relaxed, mostly from a learned potential's proposal. Each element's binding energies are tied to one measured line, so the functionals' agreement on their size shows little, and it's their changes between members that test them. The runs have a frozen core, and on our test molecules r²SCAN's 2p shifts of Al, Si, P and S were on average 6 to 7% larger than all-electron PySCF's, by up to 0.6 eV, and some metals' were off by as large a share or more. A small shift whose initial- and final-state parts nearly cancel can be off by a larger one. A member with unlike atoms of an element gives the sort that its note names. Unless the quantity names an element, that atom can be of another element from one member to the next, as the one that binds comes first. Outside metals each face has its own zero, its vacuum level, so a change of binding energy between faces includes that of their potentials, and spectra wouldn't show it as it stands. Members can differ in their site and coverage, and their own records have the known errors."], "members": [{"member": "MoO2Cl2", "note": "3d5/2 of Mo in ClMoO2, bonded to 2 O and Cl, and to Cu of the surface; its sort is unchecked against measurements", "r²SCAN": 229.35, "RPBE": 229.2, "PBEsol": 229.2}, {"member": "Mo(CO)6", "note": "", "r²SCAN": 228.0, "RPBE": 228.0, "PBEsol": 227.93}], "agreement": {"margin": 0.1, "all methods": {"on_each_member's_sign": {"agree": 2, "disagree": 0}, "on_each_pair's_order": {"agree": 1, "disagree": 0}}, "RPBE against r²SCAN": {"on_each_member's_sign": {"agree": 2, "disagree": 0}, "on_each_pair's_order": {"agree": 1, "disagree": 0}, "mean_difference": -0.075, "mean_absolute_difference_as_percent_of_the_mean_size": 0.0, "mean_absolute_difference_in_changes_between_members_as_percent_of_their_mean_size": 11.1}, "PBEsol against r²SCAN": {"on_each_member's_sign": {"agree": 2, "disagree": 0}, "on_each_pair's_order": {"agree": 1, "disagree": 0}, "mean_difference": -0.11, "mean_absolute_difference_as_percent_of_the_mean_size": 0.0, "mean_absolute_difference_in_changes_between_members_as_percent_of_their_mean_size": 5.9}}}, {"quantity": "shift of the named atom's line from the free molecule's, in eV", "methods_and_checks": ["Plane-wave PAW DFT in VASP 6.6.1, as the difference of total energies with and without a core hole, corrected on a surface for the hole's periodic images. Each functional takes the same structure, which r²SCAN+rVV10 in our DFT code relaxed, mostly from a learned potential's proposal. Each element's binding energies are tied to one measured line, so the functionals' agreement on their size shows little, and it's their changes between members that test them. The runs have a frozen core, and on our test molecules r²SCAN's 2p shifts of Al, Si, P and S were on average 6 to 7% larger than all-electron PySCF's, by up to 0.6 eV, and some metals' were off by as large a share or more. A small shift whose initial- and final-state parts nearly cancel can be off by a larger one. A member with unlike atoms of an element gives the sort that its note names. Unless the quantity names an element, that atom can be of another element from one member to the next, as the one that binds comes first. Outside metals each face has its own zero, its vacuum level, so a change of binding energy between faces includes that of their potentials, and spectra wouldn't show it as it stands. Members can differ in their site and coverage, and their own records have the known errors."], "members": [{"member": "MoO2Cl2", "note": "3d5/2 of Mo in ClMoO2, bonded to 2 O and Cl, and to Cu of the surface; counted from free MoO2Cl2's Mo bonded to 2 O and 2 Cl; its sort is unchecked against measurements", "r²SCAN": -5.68, "RPBE": -5.58, "PBEsol": -5.26}, {"member": "Mo(CO)6", "note": "", "r²SCAN": -2.26, "RPBE": -2.34, "PBEsol": -2.19}], "agreement": {"margin": 0.1, "all methods": {"on_each_member's_sign": {"agree": 2, "disagree": 0}, "on_each_pair's_order": {"agree": 1, "disagree": 0}}, "RPBE against r²SCAN": {"on_each_member's_sign": {"agree": 2, "disagree": 0}, "on_each_pair's_order": {"agree": 1, "disagree": 0}, "mean_difference": 0.01, "mean_absolute_difference_as_percent_of_the_mean_size": 2.3, "mean_absolute_difference_in_changes_between_members_as_percent_of_their_mean_size": 5.3}, "PBEsol against r²SCAN": {"on_each_member's_sign": {"agree": 2, "disagree": 0}, "on_each_pair's_order": {"agree": 1, "disagree": 0}, "mean_difference": 0.245, "mean_absolute_difference_as_percent_of_the_mean_size": 6.2, "mean_absolute_difference_in_changes_between_members_as_percent_of_their_mean_size": 10.2}}}, {"quantity": "O 1s binding energy from the Fermi level, in eV", "methods_and_checks": ["Plane-wave PAW DFT in VASP 6.6.1, as the difference of total energies with and without a core hole, corrected on a surface for the hole's periodic images. Each functional takes the same structure, which r²SCAN+rVV10 in our DFT code relaxed, mostly from a learned potential's proposal. Each element's binding energies are tied to one measured line, so the functionals' agreement on their size shows little, and it's their changes between members that test them. The runs have a frozen core, and on our test molecules r²SCAN's 2p shifts of Al, Si, P and S were on average 6 to 7% larger than all-electron PySCF's, by up to 0.6 eV, and some metals' were off by as large a share or more. A small shift whose initial- and final-state parts nearly cancel can be off by a larger one. A member with unlike atoms of an element gives the sort that its note names. Unless the quantity names an element, that atom can be of another element from one member to the next, as the one that binds comes first. Outside metals each face has its own zero, its vacuum level, so a change of binding energy between faces includes that of their potentials, and spectra wouldn't show it as it stands. Members can differ in their site and coverage, and their own records have the known errors."], "members": [{"member": "MoO2Cl2", "note": "1s of O in ClMoO2, bonded to Mo, and to 2 Cu of the surface; its sort is unchecked against measurements", "r²SCAN": 530.35, "RPBE": 530.39, "PBEsol": 530.59}, {"member": "Mo(CO)6", "note": "1s of O in CO, bonded to C; its sort is unchecked against measurements", "r²SCAN": 530.76, "RPBE": 530.77, "PBEsol": 530.87}], "agreement": {"margin": 0.1, "all methods": {"on_each_member's_sign": {"agree": 2, "disagree": 0}, "on_each_pair's_order": {"agree": 1, "disagree": 0}}, "RPBE against r²SCAN": {"on_each_member's_sign": {"agree": 2, "disagree": 0}, "on_each_pair's_order": {"agree": 1, "disagree": 0}, "mean_difference": 0.025, "mean_absolute_difference_as_percent_of_the_mean_size": 0.0, "mean_absolute_difference_in_changes_between_members_as_percent_of_their_mean_size": 7.3}, "PBEsol against r²SCAN": {"on_each_member's_sign": {"agree": 2, "disagree": 0}, "on_each_pair's_order": {"agree": 1, "disagree": 0}, "mean_difference": 0.175, "mean_absolute_difference_as_percent_of_the_mean_size": 0.0, "mean_absolute_difference_in_changes_between_members_as_percent_of_their_mean_size": 31.7}}}, {"quantity": "shift from the substrate's own line, of a surface atom that the species has changed, in eV", "methods_and_checks": ["Plane-wave PAW DFT in VASP 6.6.1, as the difference of total energies with and without a core hole, corrected on a surface for the hole's periodic images. Each functional takes the same structure, which r²SCAN+rVV10 in our DFT code relaxed, mostly from a learned potential's proposal. Each element's binding energies are tied to one measured line, so the functionals' agreement on their size shows little, and it's their changes between members that test them. The runs have a frozen core, and on our test molecules r²SCAN's 2p shifts of Al, Si, P and S were on average 6 to 7% larger than all-electron PySCF's, by up to 0.6 eV, and some metals' were off by as large a share or more. A small shift whose initial- and final-state parts nearly cancel can be off by a larger one. A member with unlike atoms of an element gives the sort that its note names. Unless the quantity names an element, that atom can be of another element from one member to the next, as the one that binds comes first. Outside metals each face has its own zero, its vacuum level, so a change of binding energy between faces includes that of their potentials, and spectra wouldn't show it as it stands. Members can differ in their site and coverage, and their own records have the known errors."], "members": [{"member": "MoO2Cl2", "note": "2p3/2 of surface Cu bonded to 8 Cu, and to O of the species; its sort is unchecked against measurements", "r²SCAN": -0.24, "RPBE": -0.24, "PBEsol": -0.24}, {"member": "Mo(CO)6", "note": "2p3/2 of surface Cu bonded to 8 Cu, and to C of the species; its sort is unchecked against measurements", "r²SCAN": 0.1, "RPBE": 0.08, "PBEsol": 0.08}], "agreement": {"margin": 0.1, "all methods": {"on_each_member's_sign": {"agree": 1, "disagree": 0, "too_close_to_tell": 1}, "on_each_pair's_order": {"agree": 1, "disagree": 0}}, "RPBE against r²SCAN": {"on_each_member's_sign": {"agree": 1, "disagree": 0, "too_close_to_tell": 1}, "on_each_pair's_order": {"agree": 1, "disagree": 0}, "mean_difference": -0.01, "mean_absolute_difference_as_percent_of_the_mean_size": 5.9, "mean_absolute_difference_in_changes_between_members_as_percent_of_their_mean_size": 5.9}, "PBEsol against r²SCAN": {"on_each_member's_sign": {"agree": 1, "disagree": 0, "too_close_to_tell": 1}, "on_each_pair's_order": {"agree": 1, "disagree": 0}, "mean_difference": -0.01, "mean_absolute_difference_as_percent_of_the_mean_size": 5.9, "mean_absolute_difference_in_changes_between_members_as_percent_of_their_mean_size": 5.9}}}]}